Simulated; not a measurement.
{"formula": "TiAu", "space_group": "P4/nmm", "property": "relaxed structure and ground state", "method": {"name": "vdW-DF-cx", "program": "VASP 6.6.1", "in_general": "The crystal is relaxed with density functional theory in VASP, a plane-wave PAW code, using vdW-DF-cx, a nonlocal van der Waals functional, with spin. DFT starts from a learned potential's guess (PET-MAD or PET-OMat) where that lies near the starting structure, and from the starting structure too where the guess goes far. A few collinear magnetic orders are tried wherever a moment survives, and the relaxation keeps the starting symmetry unless such an order lowers it. All this is at 0 K, for perfectly ordered crystals, without zero-point energy, spin–orbit coupling or a Hubbard U. VASP gives the energies, forces and stresses, and our own optimiser moves the atoms and the cell, with the stress corrected for the finite cutoff."}, "values": {"volume_Å3_per_atom": 16.5, "density_g_per_cm3": 12.32, "formation_energy_eV_per_atom": -0.468, "band_gap_eV": 0.0, "magnetic_order": "none"}, "structure": {"origin_choice": 2, "cell": {"a": 3.311, "c": 6.022}, "sites": [["Ti", "2c", 0.25, 0.25, 0.1352], ["Au", "2c", 0.25, 0.25, 0.6394]], "relaxed_in": "vdW-DF-cx", "starting_structure": "a calculated one from the Materials Project", "before_relaxation": {"space_group": "P4/nmm", "origin_choice": 2, "cell": {"a": 3.322, "c": 6.103}, "sites": [["Ti", "2c", 0.25, 0.25, 0.1355], ["Au", "2c", 0.25, 0.25, 0.6397]]}}, "notes_on_the_results": {"notes": ["Relaxed TiAu: space group P4/nmm, 4 atoms in the primitive cell, 16.50 Å³ per atom, 12.32 g/cm³", "Neighbours: Ti has 6 Au (4 at 2.71, 1 at 2.99 and 1 at 3.04 Å) and 8 Ti (4 at 2.85 and 4 at 3.31 Å). Au has 6 Ti (4 at 2.71, 1 at 2.99 and 1 at 3.04 Å) and 4 Au at 2.88 Å.", "Formation energy: −0.468 eV per atom, from ω-Ti (space group P6/mmm; vdW-DF-cx puts this form 14 meV per atom lower than hcp Ti) and fcc Au (space group Fm-3m).", "Magnetism: no moments. No lower state came from starting with parallel spins.", "Band gap (vdW-DF-cx): none, so it is a metal. The density of states at the Fermi level, averaged over about 0.1 eV, is 0.50 per eV per atom."]}, "run_times": {"this_calculation": ["VASP, vdW-DF-cx single point, 3 runs (4 atoms, light settings): from 22 s (384 k-points) to 49 s (384 k-points, spin-polarised) on 16 vCPUs (AMD EPYC), summing to 1.8 min.", "The learned potential PET-OMat, finite-difference Hessian to precondition DFT's relaxation, 2 runs (4 atoms): 9 s each on 4 vCPUs (AMD EPYC).", "VASP, vdW-DF-cx relaxation, 2 runs (4 atoms): 1.8 min (294 k-points, 4 steps) and 3.4 min (1,536 k-points, 3 steps) on 16 vCPUs (AMD EPYC).", "VASP, vdW-DF-cx single point with band energies (4 atoms, 648 k-points, bands at 165 k-points): 63 s on 16 vCPUs (AMD EPYC).", "Together these used 2.2 vCPU-hours."]}}